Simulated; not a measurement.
{"material": "Sn(100) on MgWO₄(−111) (wolframite structure)", "family": "metal films on oxides and halides", "design": {"metal": "Sn(100)", "substrate": "MgWO4(-111)"}, "interface": "Sn(100) on MgWO₄(−111) (wolframite structure)", "metal_structure": "β-tin", "model": "A clean film on a clean face, at 0 K. It is strained to a common cell with at least six of its atoms to a layer, and never to a smaller one or a multiple of that, even where the two lattices match, so it usually meets the face at many different sites. The work of adhesion is the work to part them, or twice the metal's surface energy if that is less. The contact angle follows from it by the Young–Dupré equation.", "method": "r²SCAN+rVV10 with PAW at 450 eV, in the DFT code. The learned potential PET-MAD searched for the face's reconstruction and the film's placing, and DFT relaxed the lowest that it found, with the ceramic's lower half held and the film's outer layers rigid. There is no dipole correction. Each material's crystal and surface energy, and an insulator's band edges, were calculated once beforehand, and aren't among this design's timed runs.", "check_against_measurements": {"summary": "The work of adhesion was compared with published wetting, mostly read at second hand (Harding 1970, Ogino 1973, Li 1992, Gladkikh 2015, and others). Nearly all is of liquid drops, whose works were divided by 0.78, the median ratio of the liquids' measured tensions to the calculated surface energies. On 46 pairs, changes were 0.73 J/m² off, against 0.84 for predicting none, but changes of substrate alone were no better than predicting none, and Fe, Co and Ni on silica came out about 1 J/m² too low. So the least change is supported only for a change of metal. A single contact angle, fitted to all pairs, does better, at 0.60. Pairs that reacted in the laboratory were left out, though some are allowed here, such as Ti on MgO. The angle was not scored, and the height and the barrier are unchecked. Three pairs that were found later, on Y₂O₃ and BaTiO₃, were missed by 0.4 to 0.6 J/m², and leave those figures nearly as they are. Only 16 of the listed crystals were compared, so the rest are unchecked, as are films of Sb, Bi and compounds.", "properties": {"work of adhesion": {"bar": "missed, with an error in a change of 0.73 J/m² where at most 0.45 was allowed, and 73% of signs right where 80% were needed", "least_change_taken_as_resolved": "0.8 J/m²"}}, "failed": {"a work of adhesion's change between two substrates": "an error in a change of 0.68 J/m², against a bar of 0.45 and 0.60 for predicting no change"}}, "warnings": ["A barrier below about 1 eV may be no barrier at all, since r²SCAN's Fermi level stops near its own conduction edge, which lies up to 0.8 eV below HSE06's.", "There is no Hubbard U, and no spin unless the metal is a magnet, so electrons that pass to the oxide's cations are poorly described."], "work_of_adhesion_J_per_m2": 0.37, "work_to_part_J_per_m2": 0.37, "work_to_part_before_sides_relax_J_per_m2": 0.43, "work_to_part_by_PET_MAD_J_per_m2": 0.12, "given_back_as_sides_relax_J_per_m2": {"film": 0.02, "ceramic": 0.04}, "contact_angle_degrees": 112, "metal_surface_energy_J_per_m2": 0.59, "ceramic_surface_energy_mean_of_both_faces_J_per_m2": 1.1, "first_layer_above_highest_ceramic_atom_angstrom": 2.32, "first_layer_to_nearest_ceramic_atom": {"Sn–O": {"least_angstrom": 2.32, "mean_angstrom": 3.38, "film_atoms": 10, "film_atoms_near_the_least": 1, "near_means_within_angstrom": 0.35}, "Sn–Mg": {"least_angstrom": 3.15, "mean_angstrom": 4.41, "film_atoms": 10, "film_atoms_near_the_least": 1, "near_means_within_angstrom": 0.35}, "Sn–W": {"least_angstrom": 3.87, "mean_angstrom": 4.38, "film_atoms": 10, "film_atoms_near_the_least": 2, "near_means_within_angstrom": 0.35}}, "in_the_top_angstrom_of_a_cell_of_the_bare_face": "5 O and 1 Mg", "area_angstrom2": 89.1, "film_principal_strains": [0.0175, -0.0536], "angle_as_laid_between_film_shortest_in_plane_bond_and_face_shortest_repeat_degrees": 12.3, "k_mesh": [4, 2, 1], "electron_barrier_with_HSE06_edges_eV": 0.47, "ceramic_HSE06_gap_on_its_mesh_eV": 4.88, "barrier_range_over_the_middle_atoms_eV": 0.96, "barrier_definition": "The bulk's HSE06 conduction edge, lined up on the electrostatic potential at the slab's middle atoms, less the slab's r²SCAN+rVV10 Fermi level. The range is the span of those atoms' line-ups. That span is between single sites of a thin, relaxed slab, and isn't the mean's error. In 173 test designs the innermost atoms alone moved the mean by at most about 0.25 eV.", "bulk_HSE06_and_r2SCAN_edges_seconds_on_16_CPUs": 31, "crystals": ["MgWO₄ is indexed in P2/c, with a = 4.668 Å, b = 5.663 Å, c = 4.911 Å, β = 90.5°, as DFT relaxed it. It started from the Crystallography Open Database's entry 9013903, which PET-MAD relaxed first."], "structure_relaxed_by_PET_MAD": {"cell_angstrom": [[6.748, 0.0, 0.0], [-0.344, 13.208, 0.0], [0.0, 0.0, 31.269]], "elements": ["O", "O", "O", "O", "O", "O", "Mg", "Mg", "W", "W", "O", "O", "O", "O", "W", "W", "Mg", "Mg", "O", "O", "O", "O", "O", "O", "O", "O", "O", "O", "O", "O", "Mg", "Mg", "W", "W", "O", "O", "O", "O", "W", "W", "Mg", "Mg", "O", "O", "O", "O", "O", "O", "O", "O", "O", "O", "O", "O", "Mg", "Mg", "W", "W", "O", "O", "O", "O", "W", "W", "Mg", "Mg", "O", "O", "O", "O", "O", "O", "Sn", "Sn", "Sn", "Sn", "Sn", "Sn", "Sn", "Sn", "Sn", "Sn", "Sn", "Sn", "Sn", "Sn", "Sn", "Sn", "Sn", "Sn", "Sn", "Sn", "Sn", "Sn", "Sn", "Sn", "Sn", "Sn", "Sn", "Sn", "Sn", "Sn", "Sn", "Sn", "Sn", "Sn", "Sn", "Sn", "Sn", "Sn", "Sn", "Sn"], "positions_angstrom": [[2.415, 5.964, 5.558], [5.617, 12.568, 5.558], [4.972, 5.843, 5.5], [1.426, 12.447, 5.5], [4.18, 1.388, 5.835], [0.634, 7.992, 5.835], [2.248, 1.281, 6.33], [5.45, 7.885, 6.33], [3.934, 4.795, 6.505], [0.388, 11.399, 6.505], [0.258, 1.796, 6.384], [3.46, 8.4, 6.384], [2.578, 3.505, 6.311], [5.78, 10.109, 6.311], [5.547, 0.702, 6.677], [2.001, 7.306, 6.677], [0.606, 3.83, 6.902], [3.808, 10.434, 6.902], [5.28, 3.82, 7.237], [1.734, 10.424, 7.237], [0.734, 5.784, 7.54], [3.936, 12.388, 7.54], [3.489, 5.909, 7.842], [-0.057, 12.513, 7.842], [2.526, 1.098, 8.379], [5.728, 7.702, 8.379], [5.215, 1.204, 8.526], [1.669, 7.808, 8.526], [0.784, 3.157, 8.833], [3.986, 9.761, 8.833], [5.518, 3.1, 9.286], [1.972, 9.704, 9.286], [0.371, 6.345, 9.321], [3.573, 12.949, 9.321], [3.503, 3.527, 9.45], [-0.043, 10.131, 9.45], [5.759, 5.211, 9.581], [2.213, 11.815, 9.581], [2.145, 2.369, 9.705], [5.346, 8.996, 9.723], [3.741, 5.66, 9.817], [0.224, 12.278, 9.791], [1.706, 5.59, 10.275], [4.94, 12.196, 10.219], [0.856, 0.936, 10.552], [3.943, 7.561, 10.558], [3.527, 1.039, 10.667], [-0.088, 7.624, 10.672], [5.72, 2.792, 11.214], [2.118, 9.458, 11.35], [1.778, 2.944, 11.528], [4.954, 9.586, 11.512], [3.962, 4.913, 11.895], [0.507, 11.564, 11.776], [1.908, 4.853, 12.145], [5.223, 11.537, 12.081], [0.588, 1.423, 12.402], [3.557, 8.074, 12.351], [-0.083, 5.148, 12.725], [3.278, 11.962, 12.633], [5.873, 0.33, 12.681], [2.122, 6.962, 12.701], [5.289, 3.872, 12.555], [1.901, 10.786, 12.633], [3.892, 0.904, 12.667], [0.072, 7.107, 12.568], [1.957, 0.723, 13.242], [4.96, 7.382, 13.168], [4.272, 2.811, 13.572], [0.973, 10.529, 14.148], [0.106, 2.757, 13.52], [3.22, 9.44, 13.526], [7.648, 10.319, 16.355], [8.958, 7.69, 17.049], [6.248, 12.828, 17.027], [11.605, 15.512, 17.047], [10.157, 18.225, 17.088], [10.265, 11.659, 17.07], [11.635, 8.993, 16.688], [8.82, 14.385, 16.99], [7.424, 17.03, 17.102], [6.012, 19.564, 16.285], [11.181, 9.931, 19.75], [5.863, 7.344, 19.178], [9.719, 12.645, 19.863], [8.318, 15.305, 19.852], [6.89, 18.009, 19.938], [8.276, 9.067, 19.777], [9.429, 19.66, 19.863], [6.874, 11.68, 19.772], [12.215, 14.331, 19.86], [10.803, 16.982, 19.843], [7.91, 9.785, 22.835], [9.328, 7.143, 22.835], [6.491, 12.426, 22.835], [11.821, 15.068, 22.835], [10.402, 17.71, 22.835], [10.22, 11.766, 22.835], [11.638, 9.124, 22.835], [8.802, 14.408, 22.835], [7.383, 17.049, 22.835], [5.965, 19.691, 22.835], [11.284, 9.785, 25.769], [5.954, 7.143, 25.769], [9.865, 12.426, 25.769], [8.447, 15.068, 25.769], [7.029, 17.71, 25.769], [8.264, 9.124, 25.769], [9.339, 19.691, 25.769], [6.846, 11.766, 25.769], [12.175, 14.408, 25.769], [10.757, 17.049, 25.769]]}, "structure_relaxed_by_DFT": {"cell_angstrom": [[6.748, 0.0, 0.0], [-0.344, 13.208, 0.0], [0.0, 0.0, 31.269]], "elements": ["O", "O", "O", "O", "O", "O", "Mg", "Mg", "W", "W", "O", "O", "O", "O", "W", "W", "Mg", "Mg", "O", "O", "O", "O", "O", "O", "O", "O", "O", "O", "O", "O", "Mg", "Mg", "W", "W", "O", "O", "O", "O", "W", "W", "Mg", "Mg", "O", "O", "O", "O", "O", "O", "O", "O", "O", "O", "O", "O", "Mg", "Mg", "W", "W", "O", "O", "O", "O", "W", "W", "Mg", "Mg", "O", "O", "O", "O", "O", "O", "Sn", "Sn", "Sn", "Sn", "Sn", "Sn", "Sn", "Sn", "Sn", "Sn", "Sn", "Sn", "Sn", "Sn", "Sn", "Sn", "Sn", "Sn", "Sn", "Sn", "Sn", "Sn", "Sn", "Sn", "Sn", "Sn", "Sn", "Sn", "Sn", "Sn", "Sn", "Sn", "Sn", "Sn", "Sn", "Sn", "Sn", "Sn", "Sn", "Sn"], "positions_angstrom": [[2.415, 5.964, 5.558], [5.617, 12.568, 5.558], [4.972, 5.843, 5.5], [1.426, 12.447, 5.5], [4.18, 1.388, 5.835], [0.634, 7.992, 5.835], [2.248, 1.281, 6.33], [5.45, 7.885, 6.33], [3.934, 4.795, 6.505], [0.388, 11.399, 6.505], [0.258, 1.796, 6.384], [3.46, 8.4, 6.384], [2.578, 3.505, 6.311], [5.78, 10.109, 6.311], [5.547, 0.702, 6.677], [2.001, 7.306, 6.677], [0.606, 3.83, 6.902], [3.808, 10.434, 6.902], [5.28, 3.82, 7.237], [1.734, 10.424, 7.237], [0.734, 5.784, 7.54], [3.936, 12.388, 7.54], [3.489, 5.909, 7.842], [-0.057, 12.513, 7.842], [2.526, 1.098, 8.379], [5.728, 7.702, 8.379], [5.215, 1.204, 8.526], [1.669, 7.808, 8.526], [0.784, 3.157, 8.833], [3.986, 9.761, 8.833], [5.518, 3.1, 9.286], [1.972, 9.704, 9.286], [0.371, 6.345, 9.321], [3.573, 12.949, 9.321], [3.503, 3.527, 9.45], [-0.043, 10.131, 9.45], [5.759, 5.211, 9.581], [2.213, 11.815, 9.581], [2.138, 2.372, 9.719], [5.341, 8.992, 9.737], [3.746, 5.649, 9.851], [0.218, 12.266, 9.815], [1.705, 5.577, 10.246], [4.93, 12.192, 10.214], [0.848, 0.935, 10.52], [3.928, 7.569, 10.497], [3.527, 1.037, 10.655], [-0.087, 7.612, 10.673], [5.752, 2.787, 11.203], [2.112, 9.451, 11.298], [1.767, 2.942, 11.511], [4.946, 9.583, 11.498], [3.938, 4.885, 11.852], [0.487, 11.566, 11.72], [1.888, 4.855, 12.165], [5.215, 11.522, 12.119], [0.536, 1.432, 12.374], [3.499, 8.075, 12.3], [-0.097, 5.138, 12.665], [3.262, 11.965, 12.634], [5.848, 0.325, 12.659], [2.105, 6.936, 12.649], [5.27, 3.865, 12.552], [1.878, 10.782, 12.596], [3.85, 0.864, 12.704], [0.048, 7.111, 12.675], [1.901, 0.732, 13.218], [4.884, 7.347, 13.087], [4.23, 2.757, 13.511], [0.916, 10.498, 14.054], [0.077, 2.755, 13.517], [3.178, 9.429, 13.492], [7.803, 10.481, 16.37], [9.228, 7.854, 16.587], [6.402, 13.103, 16.56], [11.746, 15.767, 16.529], [10.359, 18.432, 16.42], [10.382, 12.003, 16.29], [11.789, 9.32, 16.383], [8.941, 14.652, 16.437], [7.553, 17.307, 16.404], [6.225, 19.956, 15.794], [11.46, 9.813, 19.316], [6.16, 7.209, 18.756], [10.018, 12.467, 19.183], [8.584, 15.131, 19.337], [7.181, 17.804, 19.3], [8.526, 9.015, 19.358], [9.662, 19.583, 19.256], [7.1, 11.655, 19.334], [12.418, 14.304, 19.325], [11.017, 16.942, 19.289], [8.068, 9.85, 22.286], [9.487, 7.208, 22.286], [6.65, 12.491, 22.286], [11.98, 15.133, 22.286], [10.561, 17.774, 22.286], [10.379, 11.831, 22.286], [11.797, 9.189, 22.286], [8.96, 14.472, 22.286], [7.542, 17.114, 22.286], [6.124, 19.756, 22.286], [11.442, 9.85, 25.22], [6.113, 7.208, 25.22], [10.024, 12.491, 25.22], [8.606, 15.133, 25.22], [7.188, 17.774, 25.22], [8.423, 9.189, 25.22], [9.498, 19.756, 25.22], [7.005, 11.831, 25.22], [12.334, 14.472, 25.22], [10.916, 17.114, 25.22]]}, "run_times": ["search of a film's placings with PET-MAD (112 atoms): 137 s on 16 vCPUs (AMD EPYC).", "r²SCAN+rVV10 relaxation of a slab, 5 runs (40 to 112 atoms): 49 to 471 s each on 16 vCPUs (AMD EPYC, Intel Xeon).", "r²SCAN+rVV10 levels of a slab (112 atoms): 57 s on 16 vCPUs (AMD EPYC)."]}